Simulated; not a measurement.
{"formula": "Sr2PdPtZn", "space_group": "Imm2", "property": "electric field gradients and quadrupole couplings", "method": {"name": "r²SCAN", "program": "our DFT code", "known_error": "These runs use's own PAW data, which differ from the ground state's."}, "notes": ["The gradients are for atoms at rest. Vzz is the tensor's principal value of largest size. A coupling is the size of eQVzz/h, for the isotope's tabulated quadrupole moment Q (Stone, IAEA, INDC(NDS)-0833, 2021).", "Spin–orbit coupling is left out, which can move the gradients at and beside Pt. In our tests it moved some heavy elements' by next to nothing, and Bi's in Bi₂Se₃ by over half.", "We haven't compared a gradient at Pt with measurement, so the known error doesn't cover it."], "caution": "Some of these results are doubtful; see the notes after them.", "values": {"sites": {"Sr": {"Vzz_1e21_V_per_m2": -5.42, "asymmetry": 0.98, "isotope": "87Sr", "quadrupole_coupling_size_MHz": 39.9, "highest_NQR_line_MHz": 6.11}, "Pd": {"Vzz_1e21_V_per_m2": -13.0, "asymmetry": 0.77, "isotope": "105Pd", "quadrupole_coupling_size_MHz": 208, "highest_NQR_line_MHz": 57.1}, "Pt": {"Vzz_1e21_V_per_m2": -27.4, "asymmetry": 0.99}, "Zn": {"Vzz_1e21_V_per_m2": 8.29, "asymmetry": 0.74, "isotope": "67Zn", "quadrupole_coupling_size_MHz": 24.4, "highest_NQR_line_MHz": 6.74}}}, "structure": {"cell": {"a": 4.356, "b": 9.319, "c": 5.831}, "sites": [["Sr", "4d", 0, 0.3051, 0], ["Pd", "2a", 0, 0, 0.2483], ["Pt", "2a", 0, 0, 0.7506], ["Zn", "2b", 0, 0.5, 0.4936]], "relaxed_in": "r²SCAN", "starting_structure": "a calculated one from the Open Quantum Materials Database"}, "ground_state": {"method": "r²SCAN", "program": "our DFT code", "energy_above_hull_meV_per_atom": 0, "magnetic_order": "none"}, "notes_on_the_results": {"notes": ["By Löwdin's projections in our DFT code, Pt's d orbitals hold 9.21 electrons, and dxy + dx²−y² − (dxz + dyz)/2 − dz² is +0.06, with z along the axis of Vzz. These counts move charge from anions to cations, so they compare only between sites with like neighbours, and to about 0.03 electron. A positive imbalance makes Vzz more positive, but uneven p orbitals, which aren't counted, often outweigh it.", "The gradient at Pd and Pt is what is left of large parts that cancel. In our repeats of gradients over 0.3 × 10²¹ V/m² that passed our other checks, our DFT code's and VASP's sizes differed by over a quarter at 3 of 36 sites of Pd.", "At Sr, Pd and Zn, a coarser mesh of k-points may change the gradient by up to a quarter, or by 0.04 × 10²¹ V/m² where it is small.", "Where the asymmetry is near 1, Vzz's sign and axis say little."]}, "run_times": {"this_property": ["Our DFT code, r²SCAN single point with electric field gradients (5 atoms, 3,645 k-points): 91 s on 4 vCPUs (Intel Xeon).", "Our DFT code, r²SCAN single point with electric field gradients on a coarser k-mesh as a check (5 atoms, 1,944 k-points): 34 s on 4 vCPUs (Intel Xeon).", "Our DFT code, r²SCAN single point (5 atoms, 784 k-points): 38 s on 4 vCPUs (AMD EPYC).", "Together these used 11 vCPU-minutes."]}}